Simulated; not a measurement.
{"formula": "La3Ni2", "space_group": "R-3c", "property": "orbital make-up of the electronic states", "method": {"name": "r²SCAN, with Löwdin's projections of the states", "program": "our DFT code", "known_error": "In our tests on 61 crystals, our DFT code and VASP agreed within 0.05 eV on a centre and 1 point on a share nine times in ten, but another choice of orbitals often changes a share by 10 to 60% of itself, and typically moves a centre by 0.1 eV, or by 0.3 for an early metal's d and 0.7 for a metal's p."}, "notes": ["Our DFT code projects the states on free atoms' orbitals, made orthogonal by Löwdin's method, and our own script averages over energy, so counts and shares are approximate.", "A shell's centre is the mean energy of the middle 80% of its filled states, over all its element's atoms, and its marks are the means around their 10% and 90% points. Its count includes its share of the bonds, so a formally empty shell has one too.", "Energies are from the Fermi level, and states are counted down to −12 eV, or −17 for La 5d. A shell may have gaps between its marks, so its centre is a mean and needn't be a level. Weight in a distant band can pull a mark far out, and the centre too.", "Densities of states are of both spins, and are converged to about 5%, except beside narrow peaks and in dips. Those at the Fermi level are averaged over about 0.1 eV, so beside a steep edge they take in its tail.", "The rest of the states lies in shells that aren't named, such as most elements' outer s, or in no orbital, as between the atoms. Most metals' empty p shells aren't projected on, so their neighbours' counts and shares take in part of that weight.", "The d shell of La is wide enough to take in part of the neighbours' states, so its weight in the filled states and at the Fermi level can be too high.", "The f shell of La is empty in the free atom, so its count is mixed in from other states, and its weight in the filled states and at the Fermi level depends much on the projection."], "caution": "The crystal's structure or ground state is in some doubt; see the notes after the results.", "structure": {"cell": {"a": 6.998, "c": 19.221}, "sites": [["La", "18e", 0.3684, 0, 0.25], ["Ni", "12c", 0, 0, 0.186]], "relaxed_in": "r²SCAN", "starting_structure": "a calculated one from the Alexandria database"}, "values": {"filled_shells": {"La 5d": {"electrons_per_atom": 2.3, "centre_eV": -1.67, "lower_mark_eV": -3.1, "upper_mark_eV": -0.3}, "La 4f": {"electrons_per_atom": 0.2, "centre_eV": -1.51, "lower_mark_eV": -2.7, "upper_mark_eV": -0.2}, "Ni 3d": {"electrons_per_atom": 8.8, "centre_eV": -2.1, "lower_mark_eV": -2.8, "upper_mark_eV": -1.5}}, "states_at_the_fermi_level_per_eV_per_atom": 0.69, "mean_states_per_eV_per_atom_in_ranges_from_the_fermi_level": {"−1.5 to 0 eV": 0.81, "−0.3 to 0 eV": 0.76, "0 to 0.3 eV": 0.87, "0 to 1.5 eV": 1.46}, "shares_at_the_fermi_level_percent": {"La 5d": 67, "Ni 3d": 11, "La 4f": 7, "the rest": 15}, "states_at_the_fermi_level_per_eV_per_atom_of_its_element": {"La 5d": 0.76, "La 4f": 0.079, "Ni 3d": 0.19}}, "ground_state": {"method": "r²SCAN", "program": "our DFT code", "energy_above_hull_meV_per_atom": 47, "magnetic_order": "none"}, "notes_on_the_results": {"notes": ["Within 1.5 eV of the Fermi level the density of states, per eV and atom and averaged over about 0.1 eV, is highest (2.41) at the lower end of that range. Within 1.5 eV of the Fermi level it is lowest (0.54) at −1.10 eV.", "The remaining notes are on the crystal's structure and ground state.", "Another structure of this formula, one built by analogy with a form of Gd₃Ni₂, in space group C2/m, lies 43 meV per atom below the crystal."]}, "run_times": {"this_property": ["Our DFT code, r²SCAN single point with density of states (10 atoms, 6×6×6 k-mesh, 12×12×12 k-mesh for the density of states): 35 s on 16 vCPUs (Intel Xeon)."]}}